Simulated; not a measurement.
{"formula": "CoI2", "space_group": "P-3m1", "property": "relaxed structure and ground state", "method": {"name": "AM05", "program": "VASP 6.6.1", "in_general": "The crystal is relaxed with density functional theory in VASP, a plane-wave PAW code, using AM05, a GGA functional, with spin. DFT starts from a learned potential's guess (PET-MAD or PET-OMat) where that lies near the starting structure, and from the starting structure too where the guess goes far. A few collinear magnetic orders are tried wherever a moment survives, and the relaxation keeps the starting symmetry unless such an order lowers it. All this is at 0 K, for perfectly ordered crystals, without zero-point energy, spin–orbit coupling, a Hubbard U or long-range dispersion forces. VASP gives the energies, forces and stresses, and our own optimiser moves the atoms and the cell, with the stress corrected for the finite cutoff.", "caveats": ["The ground state's runs didn't search the filling of the open d or f shell, so a state of lower energy, perhaps with a gap, may have been missed."]}, "caution": "Some of these results are doubtful; see the notes after them.", "values": {"volume_Å3_per_atom": 46.74, "density_g_per_cm3": 3.7, "formation_energy_eV_per_atom": 0.035, "band_gap_eV": 0.0, "magnetic_order": "ferromagnetic", "net_spin_moment_μB_per_formula_unit": 1.0, "largest_atomic_spin_moment_μB": 0.85}, "structure": {"cell": {"a": 3.794, "c": 11.248}, "sites": [["Co", "1a", 0, 0, 0], ["I", "2d", "1/3", "2/3", 0.1257]], "relaxed_in": "AM05", "starting_structure": "a calculated one from the Materials Project", "before_relaxation": {"space_group": "P-3m1", "cell": {"a": 3.892, "c": 6.634}, "sites": [["Co", "1a", 0, 0, 0], ["I", "2d", "1/3", "2/3", 0.2228]]}}, "notes_on_the_results": {"notes": ["Relaxed CoI₂: space group P-3m1, 3 atoms in the primitive cell, 46.74 Å³ per atom, 3.70 g/cm³", "Neighbours: Co has 6 I at 2.61 Å [CoI₆ octahedron, angles 87 to 93°]. I has 3 Co at 2.61 Å. The shortest Co–Co distance is 3.79 Å.", "The strongest bonds, judged by their lengths, form layers.", "DFT ends in this structure from a learned potential's guess, which lay near the starting structure.", "Formation energy: 0.035 eV per atom, from ferromagnetic hcp Co (space group P6_3/mmc) and solid I₂ (space group Cmce).", "Magnetism: undecided, since no order with opposed spins converged. The results here are for parallel spins, which make it ferromagnetic, with a net moment of 1.00 μB per formula unit (μ₀M = 0.083 T). The moments within atomic spheres, whose radii are about 0.4 of each atom's shortest bond and so grow with it, are Co 0.85, I 0.03 μB.", "No other order converged.", "The Co ions lie on a symmetry axis with their d level partly filled, and no run started from a Jahn–Teller distortion that alternates from ion to ion. So AM05 could have missed a gap that needs such a distortion, or an order of the orbitals or charges.", "Band gap (AM05): none, so it is a metal. The density of states at the Fermi level, averaged over about 0.1 eV, is 0.90 per eV per atom. Its spin polarisation is 100%, in favour of the majority spin. It is a half-metal: the minority spin has a gap of 0.81 eV, with the Fermi level 0.43 eV above the gap's lower edge."], "on_the_method": {"caveats": ["Its layers, chains or molecules are all but unbound in this functional, so its volume probably depends on where the relaxation stopped."]}}, "run_times": {"this_calculation": ["VASP, AM05 single point, 8 runs (spin-polarised, light settings): from 13 s (3 atoms, 75 k-points) to 37 min (12 atoms, 48 k-points) on 16 vCPUs, summing to 58 min.", "The learned potential PET-OMat, finite-difference Hessian to precondition DFT's relaxation, 4 runs (3 atoms): 8 to 13 s each on 4 vCPUs (AMD EPYC), summing to 41 s.", "VASP, AM05 relaxation, 4 runs (3 atoms, spin-polarised): from 15 min (243 k-points, 6 steps) to 88 min (288 k-points, 14 steps) on 16 vCPUs, summing to 3.0 h.", "VASP, AM05 relaxation, with its SCF unconverged (3 atoms, 243 k-points, spin-polarised): 74 min on 16 vCPUs (Intel Xeon).", "VASP, check of an input that wasn't run, unfinished, 11 runs: 1 to 2 s each on 16 vCPUs, summing to 19 s.", "VASP, AM05 single point, with its SCF unconverged, 20 runs (light settings): from 3.5 min (3 atoms, 144 k-points) to 28 min (6 atoms, 98 k-points, spin-polarised) on 16 vCPUs, summing to 4.4 h.", "VASP, AM05 single point with band energies (3 atoms, 960 k-points, bands at 174 k-points, spin-polarised, cell with vacuum): 20 min on 16 vCPUs (AMD EPYC).", "Together these used 159 vCPU-hours."]}}